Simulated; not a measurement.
{"formula": "Sr2MgWO6", "space_group": "I4/m", "property": "Seebeck coefficient against doping and temperature", "of": {"carriers": "electrons"}, "method": {"name": "Boltzmann equation at a constant relaxation time, on r²SCAN's bands with spin–orbit coupling", "program": "The DFT code and BoltzTraP2 26.3.1"}, "notes": ["BoltzTraP2 interpolated the bands from 204 k-points that symmetry leaves distinct, and misses further points near the edges by about 1 meV.", "Each mass is that of one parabolic band with as many electrons and the same conductivity or Seebeck coefficient.", "The values without an axis are for grains of all orientations side by side.", "While one sign of carrier conducts, the coefficient depends on how the relaxation time changes with energy, and not on its length. The second set of values has scattering in proportion to the density of states, which in doped crystals missed measurements by more, nearly always falling short, and sometimes had the wrong sign.", "Doping only moves the Fermi level in the static crystal's bands, which is crude at 10²¹ per cm³. Phonon drag and polarons are left out, and whether the crystal can be so doped or so heated isn't calculated.", "The remaining notes are on the crystal's structure and ground state.", "In a wide-gap oxide of Ti, V, Nb, Ta, Mo or W, the gap in r²SCAN is typically 0 to 15% below the measured edge of absorption, by our tests."], "caution": "Some of these results are doubtful; see the notes after them.", "structure": {"cell": {"a": 5.57, "c": 7.971}, "sites": [["Sr", "4d", 0, 0.5, 0.25], ["Mg", "2a", 0, 0, 0], ["W", "2b", 0, 0, 0.5], ["O", "4e", 0, 0, 0.259], ["O", "8h", 0.2238, 0.2946, 0]], "relaxed_in": "r²SCAN", "starting_structure": "a calculated one from the Materials Project"}, "values": {"net_doping_per_cm3": [1e+18, 1e+19, 1e+20, 1e+21], "seebeck_coefficient_microvolt_per_K": {"300 K": [-683, -485, -292, -124], "600 K": [-771, -573, -376, -184], "900 K": [-809, -610, -412, -215]}, "seebeck_coefficient_with_scattering_by_density_of_states_microvolt_per_K": {"300 K": [-603, -405, -216, -77], "600 K": [-712, -514, -318, -139], "900 K": [-764, -566, -368, -177]}, "seebeck_coefficient_by_axis_microvolt_per_K": {"a": {"300 K": [-687, -489, -296, -133], "600 K": [-781, -583, -386, -194], "900 K": [-818, -619, -421, -224]}, "c": {"300 K": [-678, -480, -286, -114], "600 K": [-760, -562, -364, -172], "900 K": [-798, -599, -401, -204]}}, "conductivity_over_relaxation_time_1e18_per_ohm_m_s": {"300 K": [0.018, 0.18, 1.8, 16], "600 K": [0.015, 0.15, 1.5, 14], "900 K": [0.012, 0.12, 1.2, 11]}, "conductivity_over_relaxation_time_by_axis_1e18_per_ohm_m_s": {"a": {"300 K": [0.014, 0.14, 1.4, 12], "600 K": [0.012, 0.12, 1.2, 11], "900 K": [0.01, 0.1, 1.0, 9.7]}, "c": {"300 K": [0.027, 0.27, 2.7, 23], "600 K": [0.021, 0.21, 2.0, 18], "900 K": [0.016, 0.16, 1.6, 15]}}, "fermi_level_above_the_conduction_band_bottom_eV": {"300 K": [-0.14, -0.08, -0.01, 0.07], "600 K": [-0.34, -0.22, -0.1, 0.04], "900 K": [-0.56, -0.39, -0.21, -0.01]}, "conductivity_mass_in_electron_masses": {"300 K": [1.5, 1.5, 1.6, 1.8], "600 K": [1.9, 1.9, 1.9, 2.1], "900 K": [2.3, 2.3, 2.3, 2.5]}, "seebeck_mass_in_electron_masses": {"300 K": [4.3, 4.3, 4.4, 4.7], "600 K": [4.3, 4.3, 4.3, 4.2], "900 K": [3.8, 3.8, 3.8, 3.7]}, "highest_power_factor_over_relaxation_time_1e10_W_per_m_K2_s": {"300 K": 25, "600 K": 47, "900 K": 53}, "doping_at_that_power_factor_per_cm3": {"300 K": 7e+20, "600 K": 1e+21, "900 K": 1e+21}, "seebeck_coefficient_at_that_power_factor_microvolt_per_K": {"300 K": -143, "600 K": -184, "900 K": -215}, "gap_of_these_bands_eV": 3.43}, "ground_state": {"method": "r²SCAN", "program": "dft", "energy_above_hull_meV_per_atom": 0, "magnetic_order": "none"}, "notes_on_the_results": {"notes": ["The bands have a gap of 3.43 eV, against a gap of 3.45 eV without spin–orbit coupling.", "Within 0.3 eV of their bottom, the conduction bands have minima at the zone-boundary point k = (0.5, 0.5, 0) (2 valleys), at Γ (one valley, 0.03 eV higher), at the zone-boundary point k = (0, 0, 1) (one valley, 0.07 eV higher) and at Γ (one valley, 0.09 eV higher). Here k is in the reciprocal axes of the conventional cell. Valleys with a barrier of under 15 meV between them count as one.", "The highest power factor is sought among the dopings of 10¹⁷ to 10²¹ per cm³ that give the coefficient the carriers' own sign, and leave the Fermi level within 0.5 eV of the gap. At 600 and 900 K it is still rising at one of those limits."], "on_the_method": {"known_error": "In our only tests with gaps over 1 eV in r²SCAN, on three oxides and TiCoSb, whose gaps reach 2.2 eV, it fell short of all 14 measured coefficients, typically by a third."}}, "run_times": {"this_property": ["r²SCAN+SOC single point with band energies, 2 runs (10 atoms, 4×4×4 k-mesh): 11 s (bands at 48 k-points) and 22 s (bands at 184 k-points) on 16 vCPUs (AMD EPYC).", "BoltzTraP2, band interpolation and Boltzmann transport (10 atoms, 12 bands, 204 irreducible k-points): 7 s on 4 vCPUs (AMD EPYC).", "BoltzTraP2, band interpolation and search for valleys (10 atoms, 12 bands, 204 irreducible k-points): 3 s on 4 vCPUs (AMD EPYC).", "Together these used 9.5 vCPU-minutes."]}}